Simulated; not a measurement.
{"series": "Knocking the modifier's own atom off bare Cu(110), along the normal (1 in the cell, or 1.4 per nm²)", "what_changes": "the modifier, and with it the site", "about": "These values are gathered from the members' own records, and the series may have further members that aren't given here. A pair of members is compared in the methods that have both. The methods disagree on it if two put it in opposite orders, each by more than any stated margin, and it's otherwise too close to tell if one is within that margin. Signs are counted likewise. A percentage is null where the mean size is within the margin. Agreement between methods doesn't show that they're right.", "quantities": [{"quantity": "the least kick that takes it off, in eV", "methods_and_checks": ["Molecular dynamics in r²SCAN in VASP, on few k-points, with each threshold found to within 3%. Where surfaces are compared, each has one site, chosen for its few bonds to the host, and beside a foreign atom if any is. It needn't be the easiest site. A group's atoms all get the same velocity, and the threshold for a recoil of just one of them could be quite different. A sample was searched again in other functionals. Three thresholds in r²SCAN were checked against electron-beam damage. A threshold's largest part is the energy to free an atom, which was checked by 24 elements' cohesive energies, without zero-point or spin–orbit terms. In r²SCAN those are a mean of 0.36 eV (6%) off, and the differences between elements 0.51 eV (25%), of which 94% have the right sign. The three thresholds meet the marks that were set beforehand, but those differences miss theirs, of 20%, so a comparison between elemental solids is rough."], "members": [{"member": "added Br: Br from atom 64, with 2 bonds to Cu", "note": "Its own record lists doubts.", "r²SCAN": 3.72}, {"member": "added Cl: Cl from atom 64, with 2 bonds to Cu", "note": "Its own record lists doubts.", "r²SCAN": 3.89}, {"member": "added N: N from atom 64, with 5 bonds to Cu", "r²SCAN": 4.66}, {"member": "added S: S from atom 64, with 5 bonds to Cu", "r²SCAN": 5.48}]}, {"quantity": "the frozen removal energy, in eV", "methods_and_checks": ["In VASP, on few k-points. The energy to take the kicked atoms far away with every atom frozen, theirs and the slab's, as single points on the r²SCAN structure. The slab and the free atoms are each neutral, and each the lowest that a few starting spins led to. The other methods start from r²SCAN's electronic states, and only rVV10 has long-range dispersion. Nothing relaxes, so it's more than a desorption energy. It can't be measured."], "members": [{"member": "added Br: Br from atom 64, with 2 bonds to Cu", "note": "Its own record lists doubts.", "r²SCAN": 3.44, "r²SCAN+rVV10": 3.6, "PBEsol": 3.54, "RPBE": 2.84}, {"member": "added Cl: Cl from atom 64, with 2 bonds to Cu", "note": "Its own record lists doubts.", "r²SCAN": 3.73, "r²SCAN+rVV10": 3.86, "PBEsol": 3.91, "RPBE": 3.2}, {"member": "added N: N from atom 64, with 5 bonds to Cu", "r²SCAN": 4.53, "r²SCAN+rVV10": 4.67, "PBEsol": 5.31, "RPBE": 4.1}, {"member": "added S: S from atom 64, with 5 bonds to Cu", "r²SCAN": 5.23, "r²SCAN+rVV10": 5.42, "PBEsol": 5.65, "RPBE": 4.44}], "agreement": {"margin": 0.1, "all methods": {"on_each_member's_sign": {"agree": 4, "disagree": 0}, "on_each_pair's_order": {"agree": 6, "disagree": 0}}, "r²SCAN+rVV10 against r²SCAN": {"on_each_member's_sign": {"agree": 4, "disagree": 0}, "on_each_pair's_order": {"agree": 6, "disagree": 0}, "mean_difference": 0.155, "mean_absolute_difference_as_percent_of_the_mean_size": 3.7, "mean_absolute_difference_in_changes_between_members_as_percent_of_their_mean_size": 3.2}, "PBEsol against r²SCAN": {"on_each_member's_sign": {"agree": 4, "disagree": 0}, "on_each_pair's_order": {"agree": 6, "disagree": 0}, "mean_difference": 0.37, "mean_absolute_difference_as_percent_of_the_mean_size": 8.7, "mean_absolute_difference_in_changes_between_members_as_percent_of_their_mean_size": 37.0}, "RPBE against r²SCAN": {"on_each_member's_sign": {"agree": 4, "disagree": 0}, "on_each_pair's_order": {"agree": 6, "disagree": 0}, "mean_difference": -0.588, "mean_absolute_difference_as_percent_of_the_mean_size": 13.9, "mean_absolute_difference_in_changes_between_members_as_percent_of_their_mean_size": 18.6}}}]}